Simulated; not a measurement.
{"formula": "K2ReF8", "space_group": "Pnma", "property": "effective masses", "method": {"name": "r²SCAN without spin–orbit coupling or phonons, as the bare bands' conductivity masses, averaged over each edge's carriers at 300 K", "program": "The DFT code and BoltzTraP2 26.3.1"}, "notes": ["A carrier's mass is the harmonic mean over directions.", "The distance to the next band is the least at one k-point, among the states within 0.1 eV of the edge.", "A density-of-states mass is that of one band with both spins which would hold as many carriers.", "Spin–orbit coupling on its heavy atoms can change the masses markedly.", "The moments are held in their order, which a real crystal may have lost at 300 K. Another order, even of nearly the same energy, can halve or double a heavy mass.", "Values are capped at 50 mₑ. A heavier mass is only rough, and the interpolation's noise can make it far too light.", "Coordinates of k are in the reciprocal axes of the conventional cell.", "The remaining notes are on the crystal's structure and ground state.", "The magnetic orders were compared without spin–orbit coupling, which is strong on Re, and can change which is lowest.", "r²SCAN can choose the wrong magnetic order, or give one to a crystal that really has none."], "caution": "Some of these results are doubtful; see the notes after them.", "values": {"electron_mass_mₑ": 27, "electron_masses_by_direction_mₑ": {"along b": 9.4, "along a": "over 50", "along c": "over 50"}, "electron_density_of_states_mass_mₑ": 13, "effective_density_of_conduction_states_at_300_K_per_cm3": 1.2e+21, "conduction_bottom_at": "Γ", "distance_to_the_next_conduction_band_of_its_spin_eV": 0.0, "distance_to_the_conduction_bottom_of_the_other_spin_eV": 0.82, "hole_mass_mₑ": 25, "hole_masses_by_direction_mₑ": {"along b": 9.6, "along a": "over 50", "along c": "over 50"}, "hole_density_of_states_mass_mₑ": 15, "effective_density_of_valence_states_at_300_K_per_cm3": 1.5e+21, "valence_top_at": "near k = (0.01, 0.41, 0.03)", "distance_to_the_next_valence_band_of_its_spin_eV": 0.0, "distance_to_the_valence_top_of_the_other_spin_eV": 2.14}, "structure": {"cell": {"a": 8.622, "b": 5.846, "c": 12.44}, "sites": [["K", "4c", 0.0519, 0.25, 0.2103], ["K", "4c", 0.17, 0.25, 0.56], ["Re", "4c", 0.2148, 0.25, 0.8778], ["F", "4c", -0.0022, 0.25, 0.839], ["F", "4c", 0.2657, 0.25, 0.0309], ["F", "8d", 0.1047, 0.549, 0.3872], ["F", "8d", 0.1303, 0.5264, 0.9352], ["F", "8d", 0.2064, 0.0484, 0.7526]], "relaxed_in": "r²SCAN", "starting_structure": "a measured one from the Crystallography Open Database"}, "ground_state": {"method": "r²SCAN", "program": "dft", "energy_above_hull_meV_per_atom": 0, "magnetic_order": "ferromagnetic", "kind_of_order_is_decided_in_this_method": false}, "notes_on_the_results": {"notes": ["Electrons, whose edge lies at Γ: 9.36 mₑ along b, 290 along a and 1100 along c, with a harmonic mean of 27.0. Their density-of-states mass, that of one band with both spins which would hold as many carriers as all their valleys do, is 12.9 mₑ. At the edge's own wavevector, the next band of its spin lies 0.01 eV higher. Among the states within 0.1 eV of the edge, that vertical distance falls to zero. The other spin's edge lies about 0.82 eV higher.", "Holes, whose edge lies at a point near k = (0.01, 0.41, 0.03): 9.58 mₑ along b, 110 along a and 120 along c, with a harmonic mean of 24.6. Their density-of-states mass, that of one band with both spins which would hold as many carriers as all their valleys do, is 15.1 mₑ. At the edge's own wavevector, the next band of its spin lies 0.02 eV lower. Among the states within 0.1 eV of the edge, that vertical distance falls to zero. The other spin's edge lies about 2.14 eV lower.", "HSE06 puts the conduction bottom at zone-boundary point k = (0, 0, 0.5), so the electrons' masses may differ from these.", "The gap of these bands, 1.80 eV, is well under HSE06's, 3.25, so their edges may be other states than the real ones, or have other shapes.", "The remaining notes are on the crystal's structure and ground state.", "The magnetic order is undecided, since the lowest states are too close to rank with confidence.", "The gap depends on the order: in r²SCAN and on the same k-points, another state, with opposed spins and no net moment, has a gap that is 0.07 eV wider.", "Without a U, the gap in r²SCAN of a compound with moments on an open d shell can be several times too narrow."], "on_the_method": {"known_error": "We have no test on magnets or on bands as narrow as its electrons' and holes', whose masses depend strongly on the functional, and whose real carriers often hop as small polarons."}}, "run_times": {"this_property": ["r²SCAN single point with band energies, 5 runs (44 atoms, 96 k-points, spin-polarised): from 34 s (bands at 1 k-point) to 4.2 min (bands at 320 k-points) on 16 vCPUs (AMD EPYC), summing to 11 min.", "BoltzTraP2, band interpolation and Boltzmann transport (44 atoms, 8 bands, 65 irreducible k-points): 4 s on 4 vCPUs (AMD EPYC).", "Together these used 3.0 vCPU-hours."]}}